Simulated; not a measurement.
{"what": "Modifying a surface, as before an etch: H replaced by F, on Ge(111), with one H on each top Ge atom", "coverage": "9 exchanges in the cell, which is 7.2 per nm², or 1 for each (1×1) cell of the unreconstructed face", "series": "The coverage changes, through 1, 3, 6 and 9 in the cell.", "method": "Plane-wave PAW DFT in our DFT code, with a smooth cutoff centred on 570 eV, a Γ-centred 3×3 mesh, a dipole correction, and Gaussian smearing of 0.02 eV, extrapolated to zero. Slabs and gases were relaxed in r²SCAN+rVV10. RPBE, rev-vdW-DF2 and HSE06 are single points on the r²SCAN+rVV10 structures and lattice, and of those only rev-vdW-DF2 has dispersion. The cell keeps the untreated lattice, so a modified layer can be strained. Energies have no zero-point, thermal or spin–orbit terms, and none is a barrier. Each slab's energy had a search for lower electronic states, spin-polarised ones included (a lighter one in HSE06). Each gas is the lowest of a few shapes, in each functional's own lowest spin, which needn't be the measured ground state.", "starting_surface": "Ge₅₄H₁₈, over 124.7 Å². The slab was cut from the bulk crystal, with 3 bilayers and an H-capped back. The lowest bilayer and its H are held.", "search": "Basin hopping with short anneals, on the learned potentials PET-MAD-XS and PET-MAD-S (1.6), which have no spin, tried 19,081 structures, with the added atoms on the surface, in its bonds and beneath it. The lowest structures on like materials, from other starting surfaces, at a lower coverage (repeated at other sites) and with other added elements were also tried here, first on a learned potential. The surface's own atoms could move, but none was added or lost beyond the exchange, which fixes only the net composition. A structure didn't count if a molecule had come off (but for a hydride that hydrogen bonds hold), if two like added atoms had bonded, if one lay among the held atoms, or if it stood over 6 Å above the starting top. DFT calculated 16 of them and relaxed 2, with PET-MAD-S choosing the optimiser's steps. The lowest in this cell needn't be the real surface's form, nor one that it can reach.", "known_errors": "This kind's check against measurements passed for structures, and missed for energies and levels. In r²SCAN+rVV10, 25 bond lengths of adatoms on metals, Si and Ge were off by a mean 1.3% (0.03 Å), and the commonest site was right in all 30 layers, though for I on Ni(100) the lowest structure was a rebuilt one, and not the measured overlayer. It overbound H, O, Cl and I on metals by a mean 12% of the bond to the free atom (0.41 eV in 14 cases, against a mark of 8%), and by 28% in the four with a halogen. On those 14, rev-vdW-DF2 erred by 12% and RPBE by 5%. They take the lowest calculated coverage, which can be below the measured one. In r²SCAN+rVV10, eight changes of a work function, ionisation energy or electron affinity were off by a mean 38% (0.51 eV, against a mark of 25%), and 11 of 12 measured signs were right. The largest error was 87% (2.6 eV), for O on diamond, where the search found a rebuilt layer that the real surface needn't have. No binding energy was checked on a semiconductor. Against nine measured enthalpies of reactions among main-group gases, the bare electronic energies were off by a mean 2% (0.16 eV) in r²SCAN+rVV10, 8% in RPBE, 5% in rev-vdW-DF2 and 2% in HSE06. Against four of tungsten's fluorides, which also lack spin–orbit coupling, r²SCAN+rVV10 overbound by a mean 7% (0.9 eV). Removal energies haven't been checked against measurements, and aren't etch rates. They can jump by several eV between coverages, with how well the hole heals. Of about 1,600 whose remaining atoms another calculation also reached, a fifth were over 10% lower with the rest in its lowest known form. RPBE's removal energies can be far below the others'. In one test each on Si, TiN and HfO₂, relaxing the slabs in RPBE at its own volume raised them by 1, 5 and 19% (up to 0.65 eV), which closed under a fifth of that difference. A second search, twice as hard and from another seed, ended over 0.05 eV a cell above or below the first in 3 of 78 plain overlayers, and in 33 of 76 rebuilt layers. Those 33 differed by a median 3% of the mean reaction energy (0.04 eV), and four by over 10%. On the same structures and one k-point, VASP differed from our DFT code by a mean 0.7% in both 173 reaction energies (0.01 eV) and 100 removal energies (0.03 eV).", "lowest_structure_in_r²SCAN+rVV10": "The added atoms lie on the surface, and break none of its back bonds.", "reaction_energies_eV (negative is downhill)": [{"reaction": "H(surface) + HF(g) → F(surface) + H₂(g)", "mean_from_the_starting_surface": {"r²SCAN+rVV10": -0.28, "RPBE": -0.19, "rev-vdW-DF2": -0.28, "HSE06": -0.08}, "methods_on_its_sign": "they agree", "mean_from_6_to_9_in_the_cell": {"r²SCAN+rVV10": -0.16, "RPBE": -0.05, "rev-vdW-DF2": -0.15, "HSE06": 0.05}}, {"reaction": "H(surface) + 1/2 F₂(g) → F(surface) + 1/2 H₂(g)", "mean_from_the_starting_surface": {"r²SCAN+rVV10": -3.1, "RPBE": -2.88, "rev-vdW-DF2": -2.99, "HSE06": -2.99}, "methods_on_its_sign": "they agree"}], "taking_off_an_atom": {"about": "The energy to take one atom of the surface into the gas, alone or with ligands from within 5 Å. PET-MAD-S ranked up to 12 unlike atoms that have enough within that reach, mostly with only their own and the nearest others, and DFT relaxed what the easiest of those left behind. That had no further search, so each value is an upper bound on its reaction's energy in this cell. A lone atom was taken from a modified site. Bonds and moves are net changes, since a like atom can drop into the hole. Only these products were tried.", "from_this_surface": [{"leaves_as": "GeF(g)", "its_unpaired_electrons_in_r²SCAN+rVV10": 1, "energy_eV": {"r²SCAN+rVV10": 4.47, "RPBE": 2.77, "rev-vdW-DF2": 3.28, "HSE06": 4.38}, "methods_on_the_sign": "they agree", "bonds_cut": {"Ge–Ge": 3}, "its_ligands": "It had 1 of its 1 ligand already.", "atoms_tried": 2, "largest_move_of_the_rest_Å": 0.4, "doubts": ["Some of these results are doubtful; see the notes after them."], "notes_on_the_results": {"doubts": ["It has little or no gap in r²SCAN+rVV10, and the mesh was chosen for a slab with one."]}}, {"leaves_as": "GeF₂(g)", "its_unpaired_electrons_in_r²SCAN+rVV10": 0, "energy_eV": {"r²SCAN+rVV10": 3.03, "RPBE": 1.3, "rev-vdW-DF2": 1.76, "HSE06": 2.83}, "methods_on_the_sign": "they agree", "bonds_cut": {"Ge–Ge": 3, "Ge–F": 1}, "its_ligands": "It had 1 of its 2 ligands, and took 1 from other atoms.", "atoms_tried": 2, "largest_move_of_the_rest_Å": 0.54, "doubts": ["Some of these results are doubtful; see the notes after them."], "notes_on_the_results": {"doubts": ["It has little or no gap in r²SCAN+rVV10, and the mesh was chosen for a slab with one."]}}, {"leaves_as": "GeF₄(g)", "its_unpaired_electrons_in_r²SCAN+rVV10": 0, "energy_eV": {"r²SCAN+rVV10": 4.15, "RPBE": 2.31, "rev-vdW-DF2": 2.96, "HSE06": 3.88}, "methods_on_the_sign": "they agree", "bonds_cut": {"Ge–Ge": 3, "Ge–F": 3}, "its_ligands": "It had 1 of its 4 ligands, and took 3 from other atoms.", "atoms_tried": 1, "largest_move_of_the_rest_Å": 0.62, "doubts": ["Some of these results are doubtful; see the notes after them."], "with_the_rest_in_its_lowest_known_form": {"about": "Another calculation reached a lower structure of the remaining atoms, from another starting surface on the same held atoms. Getting there from this one may take several hops, which weren't calculated.", "energy_eV": {"r²SCAN+rVV10": 3.97, "RPBE": 2.21, "rev-vdW-DF2": 2.79, "HSE06": 3.69}, "doubts": ["Some of these results are doubtful; see the notes after them."], "notes_on_the_results": {"doubts": ["It has little or no gap in r²SCAN+rVV10, and the mesh was chosen for a slab with one."]}}, "notes_on_the_results": {"doubts": ["It has little or no gap in r²SCAN+rVV10, and the mesh was chosen for a slab with one.", "In HSE06 the program warned of: small band overlap."]}}], "from_the_starting_surface": [{"leaves_as": "GeH(g)", "its_unpaired_electrons_in_r²SCAN+rVV10": 1, "energy_eV": {"r²SCAN+rVV10": 5.63, "RPBE": 4.2, "rev-vdW-DF2": 4.74, "HSE06": 5.51}, "methods_on_the_sign": "they agree", "bonds_cut": {"Ge–Ge": 3}, "its_ligands": "It had 1 of its 1 ligand already.", "atoms_tried": 2, "largest_move_of_the_rest_Å": 0.19, "doubts": ["Some of these results are doubtful; see the notes after them."], "notes_on_the_results": {"doubts": ["It has little or no gap in r²SCAN+rVV10, and the mesh was chosen for a slab with one."]}}]}, "the_modified_layer": {"about": "All in r²SCAN+rVV10, as means over each group. For the surface's own atoms, two numbers are the values before and after the modification. Bonds are judged by distance. A back bond joins two of the starting surface's atoms, other than H and terminal groups, and counts as broken once it's 25% longer or another atom has gone into it. ICOHP (more negative for a stronger covalent bond, and not a bond energy) and the bond order ICOBI come from our DFT code's own, still provisional projection, and compare only between bonds of the same elements. Bader's charges are left out where their basins are in doubt. Löwdin's depend on the projection, and show only trends.", "added_atoms": [{"atoms": "9 F, bonded to 1 Ge", "height_over_those_Å": 1.73, "Bader_charge_e": -0.69, "Löwdin_charge_e": -0.45, "F–Ge": {"length_Å": 1.735, "ICOHP_eV": -7.09, "ICOBI": 0.7}}], "lowest_and_highest_added_atom_over_the_starting_top_Å": [0.17, 0.17], "mean_distance_to_the_nearest_like_added_atom_Å": {"F": 4.0}, "the_surface's_atoms": [{"atoms": "9 Ge, bonded to 1 F of the added atoms", "rise_Å": -0.03, "Bader_charge_e": [0.31, 0.74], "change_of_Löwdin_charge_e": 0.55, "back_bonds_an_atom": {"before": 3.0, "kept": 3.0}, "kept_back_bonds": {"to": "Ge", "length_Å": [2.438, 2.426], "ICOHP_eV": [-5.29, -5.45], "ICOBI": [0.904, 0.862]}}], "broken_back_bonds_in_the_cell": 0}, "levels_eV": {"about": "The edges are the highest filled and lowest empty levels on the mesh, from the vacuum over the top face. The whole slab's are often states of its untreated back, so the upper half's take only levels with a third or more of their weight above about the starting slab's middle, and can jump by 1 eV or more as a level crosses that share. They are a thin slab's, which may be surface states, and aren't the bulk's ionisation energy or electron affinity.", "edges": {"r²SCAN+rVV10": {"before": {"whole_slab": [-4.54, -3.73], "upper_half": [-4.54, -3.73]}, "after": {"whole_slab": [-7.24, -6.56], "upper_half": [-7.24, -6.56]}}, "HSE06": {"before": {"whole_slab": [-4.7, -3.52], "upper_half": [-4.7, -3.52]}, "after": {"whole_slab": [-7.56, -6.49], "upper_half": [-7.56, -6.49]}}}, "rise_of_the_vacuum_level_over_the_held_atoms'_potential": {"r²SCAN+rVV10": 2.83, "RPBE": 2.65, "rev-vdW-DF2": 2.72, "HSE06": 2.97}}, "other_structures": {"others_that_r²SCAN+rVV10_relaxed_to_within_0.01_to_0.2_eV_a_cell": 0, "some_with_other_sites_or_bonds (which needn't be the next lowest)": [{"r²SCAN+rVV10_energy_above_this_one_eV_a_cell": 0.52, "added_atoms": "9 F bonded to 1 Ge. Broken bonds of the surface's own: 9. New ones: 9."}]}, "structure": {"about": "Relaxed in r²SCAN+rVV10, in Cartesian Å, and without its 45 deepest atoms.", "cell": [[12.0, 0.0, 0.0], [-6.0, 10.392, 0.0], [0.0, 0.0, 30.0]], "added": ["F 0.00 6.93 12.54", "F 6.00 3.46 12.54", "F 8.00 0.00 12.54", "F 2.00 3.46 12.54", "F -2.00 3.46 12.54", "F 4.00 0.00 12.54", "F 0.00 0.00 12.54", "F -4.00 6.93 12.54", "F 4.00 6.93 12.54"], "others": ["Ge 4.00 6.93 10.80", "Ge 2.00 10.39 10.80", "Ge 6.00 3.46 10.80", "Ge -4.00 6.93 10.80", "Ge -6.00 10.39 10.80", "Ge -2.00 3.46 10.80", "Ge 0.00 6.93 10.80", "Ge -2.00 10.39 10.80", "Ge 2.00 3.46 10.80", "Ge 0.00 4.62 10.06", "Ge 2.00 8.08 10.06", "Ge 6.00 1.15 10.06", "Ge 4.00 4.62 10.06", "Ge 6.00 8.08 10.06", "Ge 10.00 1.15 10.06", "Ge 8.00 4.62 10.06", "Ge -2.00 8.08 10.06", "Ge 2.00 1.15 10.06"]}, "run_times": ["r²SCAN+rVV10 relaxation of the starting surface in our DFT code, with other functionals' single points (72 atoms): 608 s on 16 vCPUs (AMD EPYC).", "r²SCAN+rVV10 relaxations of a gas in our DFT code, with other functionals' single points, 7 runs (2 to 5 atoms): 29 to 1,851 s each on 8 vCPUs (AMD EPYC).", "relaxations with the treatment undone, on the learned potential PET-MAD-S (1.6): 50 s on 16 vCPUs (Intel Xeon).", "r²SCAN+rVV10 relaxations of the surfaces that products leave behind, in our DFT code, with other functionals' single points, 2 runs (70 atoms): 3,005 to 13,288 s each on 16 vCPUs (AMD EPYC).", "HSE06 single points in our DFT code, from r²SCAN+rVV10's states (70 atoms): 98 s on one H200.", "a look for atoms to remove, on the learned potential PET-MAD-S (1.6), 2 runs: 16 to 20 s each on 16 vCPUs (AMD EPYC 9755, Intel Xeon).", "basin hopping on the learned potentials PET-MAD-XS and PET-MAD-S (1.6), 2 runs (72 atoms): 1,116 to 1,241 s each on 16 vCPUs (AMD EPYC).", "r²SCAN+rVV10 relaxations of a coverage's candidates in our DFT code, with other functionals' single points (72 atoms): 2,503 s on 16 vCPUs (AMD EPYC).", "relaxations with a learned potential, and not DFT, 5 runs (72 atoms): 1 s each on one shared H100.", "HSE06 single points in our DFT code, from r²SCAN+rVV10's states (70 atoms): 194 s on one H100."]}